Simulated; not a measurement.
{"property": "core-level binding energies and their shifts (XPS)", "surface": "amorphous HfO₂ with 6.7 OH per nm²", "species": "thiophene (thiophene), adsorbed whole. Its S is near enough to the surface's Hf for a long or partial bond.", "structure_from": "r²SCAN+rVV10 in our DFT code relaxed it, after a search with a learned potential. It's the lowest structure found in which the adsorbate stays whole, and its reactions, which may lead lower, weren't searched for. In that functional it lies at -0.78 eV from the clean slab and the free adsorbate.", "series": ["Core levels after adsorption of aromatic rings on amorphous HfO₂ with 6.7 OH per nm², changing the ring", "Core levels after adsorption of thiophene on hydroxylated amorphous oxides, changing the oxide"], "slab": "The slab was cut from a glass that the learned potential PET-MAD-S 1.6 quenched from the melt, and that r²SCAN+rVV10 relaxed to zero stress. Its lower part is held, and carries three split water molecules. That potential placed the water, and annealed the slab, and r²SCAN+rVV10 then chose among several forms. Here its cell has 63 O, 28 Hf, 18 H, 4 C and S in all, on 1.19 nm², which makes 0.84 of the added species per nm². This is one patch of 1.2 nm² of one glass, whose sites differ from each other and from other patches'.", "definition": "A binding energy is the energy that takes one electron out of that atom's core shell, with the other electrons relaxed and the nuclei held, as in the main line of an X-ray photoelectron spectrum (XPS). It counts from the clean face's vacuum level, with the substrate's own lines held where they are on the clean face, as spectra are aligned in practice. A measured spectrum counts from the sample's Fermi level, and so lies several eV lower, so it's the distances between the lines here, the substrate's included, that compare with one. A shift is this line less the other, so that a positive one is a higher binding energy. Its initial-state part is the change in the depth of the shell's Kohn–Sham level without a hole, and its final-state part is the rest, which is negative where the hole is better screened. Satellites, multiplets and vibrations are left out.", "method": "Plane-wave PAW DFT in VASP 6.6.1, in r²SCAN, HSE06 and PBEsol, all on that one structure, with a cutoff of 450 eV, real-space projectors, Gaussian smearing of 0.05 eV, the Γ point, and the Coulomb kernel cut off across the vacuum. The PAW files are O, Hf_sv_GW, H, C and S_GW. Each energy is the difference of two self-consistent total energies, with and without the hole (ΔSCF). The hole is spherical and has no spin, and the rest of the core is frozen. The runs have no spin. The electron leaves the slab. Our own classical correction turns the thin slab, with a hole in every cell, into a thick solid with one hole. It treats the hole as a charge in a layered dielectric (after Komsa and Pasquarello, Phys. Rev. Lett. 110, 095505, 2013), whose permittivity is the slab's own answer to a field in r²SCAN. With a hole the bands' fillings are held, with few or no empty bands, so VASP's warnings of too few bands and of their order are expected. The energy is minimised until a step gains under 3 meV, or for at most 16 steps (twice, if those still gain over 30), in PBEsol from the ground state's orbitals, and then in each other functional from the last one's. That aims at the state which grows out of the ground state, though where the hole pulls an empty level down, electrons can drift into it. Charges are Bader's, from critic2, and count the hole's own. They're only a rough guide to a shift, since a hole makes its atom's basin swell, and the border between two atoms of one element moves easily. So a species' gain of Bader electrons overstates what the hole draws from the slab, most of all where its atom is bonded to the surface. A bond here is a distance within about 0.4 Å of the sum of two covalent radii.", "scale": "The calculation gives only differences, so each functional is made to match one measured line of each element, which no shift depends on: S 2p3/2 at 170.2 eV in H2S gas (as given by Jolly, 1980); C 1s at 290.84 eV in CH4 gas (as given by Wang and Chong, 2025); Hf 4f7/2 at 14.2 eV from the Fermi level in hafnium (as given by the X-Ray Data Booklet), with HSE06 made to match r²SCAN on HfCl4 gas instead; O 1s at 539.9 eV in H2O gas (as given by Ozaki et al., 2016). ", "known_errors": "Our lab check was on OH, water and small molecules on oxides, half of them on TiO₂. r²SCAN missed 14 measured shifts between two lines of one element in one sample by 0.30 eV on average, or 11% of their mean size (HSE06 by 0.31 eV and PBEsol by 0.29 eV), and by 1.1 at most, and had the right sign in 14 of the 14 of 0.2 eV or more. It missed 4 distances between lines of unlike elements by 0.34 eV on average, or 0.16% (HSE06 by 0.26 eV and PBEsol by 0.53 eV), and by 0.5 at most. That met our own marks. It had no case like this one, with such a species on this sort of substrate, so these values' errors may be larger. The scale of Hf is set in a metallic crystal, and carries over to other materials less well. On such scales r²SCAN's binding energies of gases were off from measurements by -0.1 to +0.1 eV for Sn, -1.2 to -0.3 eV for Ti, -1.1 to -0.3 eV for Cr, +0.3 to +0.4 eV for Fe and +0.2 to +0.9 eV for Co (at most 0.3%), and no other element was tested. A distance between such a line and another element's has that error too, and shifts between like compounds should be surer. On the molecules by which we chose the PAW files, r²SCAN's shifts differed on average from those of all-electron PySCF, whose whole core relaxes, by 0.29 eV for S (6%; 6 molecules; 0.05 eV in the final-state part alone), 0.05 eV for C (1%; 10 molecules; 0.03 eV in the final-state part alone), 0.04 eV for Hf (2%; 3 molecules; 0.25 eV in the final-state part alone) and 0.03 eV for O (2%; 8 molecules; 0.05 eV in the final-state part alone). In tests on a few insulators and semiconductors, a line moved by 0.03 eV on average and 0.16 at most with the holes twice as far apart, at the same coverage (21 holes, in PBEsol); by 0.03 eV on average and 0.10 at most with a thicker slab (9 holes, in PBEsol); by 0.01 eV on average and 0.08 at most with a finer k-mesh (15 holes, in PBEsol); by 0.03 eV on average and 0.13 at most with a cutoff of 600 eV and exact projectors (9 holes, in r²SCAN). Between our thin slabs of one compound, the distance of the substrate's own lines from each other varies by up to about 0.4 eV (0.7 in SrTiO₃). No shift of a surface species from a free molecule was checked against measurements, and such a one also has the error of the face's vacuum level. The lines are for this coverage, and include the field of the species in the other cells. In three PBEsol tests outside metals, a quarter of the coverage moved a line by 0.14 to 0.37 eV, or 14 to 27% of the species' change to the vacuum level. A line also depends on its structure: bonds 0.02 Å shorter moved one molecule's Hf 4f by 0.22 eV.", "substrate": {"about": "Its own lines are of a hole on one atom near the clean slab's middle, which is only 6 Å under its outermost atoms, moved by their initial-state shifts to the mean of that element's atoms there.", "binding_energy_eV": {"Hf 4f7/2": {"r²SCAN": 20.53, "HSE06": 20.5, "PBEsol": 20.19}, "O 1s": {"r²SCAN": 534.35, "HSE06": 534.35, "PBEsol": 534.51}}, "standard_deviation_of_those_atoms'_levels_in_r²SCAN_eV": {"Hf": 0.2, "O": 0.3}, "electronic_permittivity_in_the_slab's_middle_in_r²SCAN": 4.4, "change_of_the_vacuum_level_from_the_clean_face's_in_r²SCAN_eV": -0.05}, "lines": [{"line": "S 2p3/2", "atom": "S1", "which_is": "S in thiophene (which has no bond to the surface), bonded to 2 C", "atoms_like_it_with_itself": 1, "bond_lengths_ang": {"C": [1.71, 1.71]}, "height_over_the_clean_face's_outermost_heavy_atom_ang": -1.0, "binding_energy_eV": {"r²SCAN": 168.88, "HSE06": 168.92, "PBEsol": 168.83}, "shifts": [{"from": "free thiophene's S bonded to 2 C", "eV": {"r²SCAN": -0.96, "HSE06": -0.94, "PBEsol": -1.06}, "initial-state_part_in_r²SCAN_eV": 0.31, "final-state_part_in_r²SCAN_eV": -1.27}], "in_r²SCAN": {"bader_charge_without_and_with_the_hole_e": [0.21, 0.0], "species'_gain_of_bader_electrons_with_the_hole": 0.12, "correction_for_the_hole's_images_already_included_eV": 2.78}}, {"line": "C 1s", "atom": "C2", "which_is": "C in thiophene (which has no bond to the surface), bonded to H, C and S", "atoms_like_it_with_itself": 2, "bond_lengths_ang": {"H": [1.08], "C": [1.37], "S": [1.71]}, "height_over_the_clean_face's_outermost_heavy_atom_ang": -0.8, "binding_energy_eV": {"r²SCAN": 289.63, "HSE06": 289.71, "PBEsol": 289.62}, "shifts": [{"from": "free thiophene's C bonded to H, C and S", "eV": {"r²SCAN": -1.09, "HSE06": -1.07, "PBEsol": -1.2}, "initial-state_part_in_r²SCAN_eV": 0.15, "final-state_part_in_r²SCAN_eV": -1.24}], "in_r²SCAN": {"bader_charge_without_and_with_the_hole_e": [-0.35, -1.28], "species'_gain_of_bader_electrons_with_the_hole": 0.11, "range_of_the_like_atoms'_initial-state_shifts_from_this_one_eV": [0.0, 0.11], "correction_for_the_hole's_images_already_included_eV": 2.78}}, {"line": "C 1s", "atom": "C3", "which_is": "C in thiophene (which has no bond to the surface), bonded to H and 2 C", "atoms_like_it_with_itself": 2, "bond_lengths_ang": {"H": [1.08], "C": [1.37, 1.42]}, "height_over_the_clean_face's_outermost_heavy_atom_ang": -0.1, "binding_energy_eV": {"r²SCAN": 289.45, "HSE06": 289.52, "PBEsol": 289.42}, "shifts": [{"from": "free thiophene's C bonded to H and 2 C", "eV": {"r²SCAN": -0.99, "HSE06": -0.97, "PBEsol": -1.09}, "initial-state_part_in_r²SCAN_eV": 0.21, "final-state_part_in_r²SCAN_eV": -1.2}], "in_r²SCAN": {"bader_charge_without_and_with_the_hole_e": [0.03, -1.23], "species'_gain_of_bader_electrons_with_the_hole": 0.11, "range_of_the_like_atoms'_initial-state_shifts_from_this_one_eV": [0.0, 0.06], "correction_for_the_hole's_images_already_included_eV": 2.81}}], "agreement_of_the_functionals": {"shifts_whose_sign_they_agree_on": 3, "shifts_whose_sign_they_disagree_on": 0, "their_mean_span": "0.13 eV, or 12% of the shifts' mean size"}, "structure": {"about": "In Å, with z along the outward normal. The atoms with lines are numbered, and the rest of the species and the slab's nearest atoms follow.", "cell_ang": [[11.045, 0.0, 0.0], [-0.301, 10.819, 0.0], [0.0, 0.0, 24.0]], "atoms": ["S1 0.00 0.00 0.00", "C2 -0.57 1.60 0.19", "C3 0.34 2.36 0.88", "C 1.50 1.63 1.25", "C 1.46 0.33 0.82", "H 2.32 2.04 1.82", "H 0.19 3.41 1.10", "H -1.50 1.89 -0.27", "H 2.20 -0.45 0.95", "H -6.96 -8.78 0.09", "O -2.72 -7.63 -1.68", "H -3.12 -10.11 0.94", "O -3.56 -10.11 0.09", "O -0.34 -8.20 -2.76", "H -2.97 -7.74 1.49", "H -2.81 -8.07 -2.60", "O -6.26 -9.33 -0.28", "O -2.33 -0.21 -2.40", "O -3.68 -7.38 0.95", "Hf -0.99 -1.95 -2.37", "Hf -1.19 -6.22 -2.16", "O 0.85 -6.08 -1.91", "Hf -4.43 -8.24 -0.73", "O -0.06 -0.39 -3.33", "O 1.02 -2.39 -2.14", "H -2.54 -5.82 0.02", "O -2.41 -2.25 -0.85", "H -5.77 -13.06 -0.07", "O -7.85 -7.86 -1.71"]}, "run_times": ["the ground state of a slab in VASP, in PBEsol and then r²SCAN and then HSE06, with its answer to a field (114 atoms): 1,552 s on 16 vCPUs (AMD EPYC).", "a core hole of a slab in VASP, in PBEsol and then r²SCAN and then HSE06, 3 runs (114 atoms): 1,217 to 1,487 s each on 16 vCPUs (Intel Xeon)."]}